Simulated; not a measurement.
{"series": "Guests on sites of Ag at the coherent twin boundary on (1 1 1) in fcc Ag", "what_changes": "the guest", "about": "These values are gathered from the members' own records, and the series may have further members that aren't given here. A pair of members is compared in the methods that have both. The methods disagree on it if two put it in opposite orders, each by more than any stated margin, and it's otherwise too close to tell if one is within that margin. Signs are counted likewise. A percentage is null where the mean size is within the margin. Agreement between methods doesn't show that they're right.", "quantities": [{"quantity": "the segregation energy on the site nearest the fault's middle, in eV", "methods_and_checks": [{"for": ["a vacancy of Ag"], "about": "Each energy is against a site far from the fault, and is negative where the fault binds the guest. r²SCAN relaxed a member in VASP 6.6.1, with plane waves and PAW, and any other functional is a single point on that structure, scaled to its own volume but for HSE06 and TASK. These segregation energies haven't been checked against measurements. Any checks and tests that are quoted were made in another program, our DFT code, on like cells. On six nonmagnetic solutes in metals, the two programs' segregation energies differed on average by 0.005 eV (6%) in r²SCAN, and 0.006 (9%) in PBEsol and RPBE."}, {"for": ["Be on a site of Ag", "Mg on a site of Ag", "Al on a site of Ag", "Si on a site of Ag", "P on a site of Ag", "S on a site of Ag", "Ca on a site of Ag", "Sc on a site of Ag", "Cu on a site of Ag", "Zn on a site of Ag", "Ga on a site of Ag", "As on a site of Ag", "Se on a site of Ag", "Zr on a site of Ag", "Pd on a site of Ag", "Cd on a site of Ag", "In on a site of Ag", "Sn on a site of Ag", "Sb on a site of Ag", "Te on a site of Ag", "La on a site of Ag", "Hf on a site of Ag", "Ir on a site of Ag", "Pt on a site of Ag", "Au on a site of Ag", "Pb on a site of Ag", "Bi on a site of Ag"], "about": "Each energy is against a site far from the fault, and is negative where the fault binds the guest. r²SCAN relaxed a member in VASP 6.6.1, with plane waves and PAW, and any other functional is a single point on that structure, scaled to its own volume but for HSE06 and TASK. No segregation energy has been checked directly. The changes that they imply in an intrinsic fault's energy missed their check against four measured alloys of Cu and Ag, with 5 to 10% of solute: all fell, as measured, but the median error was 75% (8 mJ/m²), and the three of Cu fell too far. Any checks and tests that are quoted were made in another program, our DFT code, on like cells. On six nonmagnetic solutes in metals, the two programs' segregation energies differed on average by 0.005 eV (6%) in r²SCAN, and 0.006 (9%) in PBEsol and RPBE."}], "members": [{"member": "a vacancy of Ag", "r2SCAN": -0.001, "PBEsol": 0.001, "RPBE": 0.001}, {"member": "Be on a site of Ag", "r2SCAN": -0.013, "PBEsol": -0.018, "RPBE": -0.01}, {"member": "Mg on a site of Ag", "r2SCAN": -0.012, "PBEsol": -0.015, "RPBE": -0.009}, {"member": "Al on a site of Ag", "r2SCAN": -0.02, "PBEsol": -0.027, "RPBE": -0.016}, {"member": "Si on a site of Ag", "r2SCAN": -0.026, "PBEsol": -0.037, "RPBE": -0.017}, {"member": "P on a site of Ag", "r2SCAN": -0.024, "PBEsol": -0.04, "RPBE": -0.015}, {"member": "S on a site of Ag", "r2SCAN": -0.024, "PBEsol": -0.04, "RPBE": -0.014}, {"member": "Ca on a site of Ag", "r2SCAN": -0.02, "PBEsol": -0.019, "RPBE": -0.017}, {"member": "Sc on a site of Ag", "r2SCAN": 0.003, "PBEsol": 0.008, "RPBE": 0.002}, {"member": "Cu on a site of Ag", "r2SCAN": 0.002, "PBEsol": 0.004, "RPBE": 0.002}, {"member": "Zn on a site of Ag", "r2SCAN": -0.011, "PBEsol": -0.015, "RPBE": -0.009}, {"member": "Ga on a site of Ag", "r2SCAN": -0.019, "PBEsol": -0.026, "RPBE": -0.015}, {"member": "As on a site of Ag", "r2SCAN": -0.023, "PBEsol": -0.037, "RPBE": -0.013}, {"member": "Se on a site of Ag", "r2SCAN": -0.026, "PBEsol": -0.044, "RPBE": -0.016}, {"member": "Zr on a site of Ag", "r2SCAN": 0.03, "PBEsol": 0.034, "RPBE": 0.023}, {"member": "Pd on a site of Ag", "r2SCAN": 0.015, "PBEsol": 0.02, "RPBE": 0.011}, {"member": "Cd on a site of Ag", "r2SCAN": -0.011, "PBEsol": -0.016, "RPBE": -0.009}, {"member": "In on a site of Ag", "r2SCAN": -0.018, "PBEsol": -0.027, "RPBE": -0.014}, {"member": "Sn on a site of Ag", "r2SCAN": -0.025, "PBEsol": -0.037, "RPBE": -0.018}, {"member": "Sb on a site of Ag", "r2SCAN": -0.03, "PBEsol": -0.044, "RPBE": -0.018}, {"member": "Te on a site of Ag", "r2SCAN": -0.031, "PBEsol": -0.047, "RPBE": -0.019}, {"member": "La on a site of Ag", "r2SCAN": -0.023, "PBEsol": -0.02, "RPBE": -0.023}, {"member": "Hf on a site of Ag", "r2SCAN": 0.025, "PBEsol": 0.031, "RPBE": 0.017}, {"member": "Ir on a site of Ag", "r2SCAN": 0.029, "PBEsol": 0.042, "RPBE": 0.024}, {"member": "Pt on a site of Ag", "r2SCAN": 0.017, "PBEsol": 0.024, "RPBE": 0.014}, {"member": "Au on a site of Ag", "r2SCAN": 0.003, "PBEsol": 0.004, "RPBE": 0.002}, {"member": "Pb on a site of Ag", "r2SCAN": -0.023, "PBEsol": -0.034, "RPBE": -0.016}, {"member": "Bi on a site of Ag", "r2SCAN": -0.028, "PBEsol": -0.043, "RPBE": -0.018}], "agreement": {"margin": 0.01, "all methods": {"on_each_member's_sign": {"agree": 20, "disagree": 0, "too_close_to_tell": 8}, "on_each_pair's_order": {"agree": 186, "disagree": 0, "too_close_to_tell": 192}}, "PBEsol against r2SCAN": {"on_each_member's_sign": {"agree": 24, "disagree": 0, "too_close_to_tell": 4}, "on_each_pair's_order": {"agree": 236, "disagree": 0, "too_close_to_tell": 142}, "mean_difference": -0.00479, "mean_absolute_difference_as_percent_of_the_mean_size": 43.6, "mean_absolute_difference_in_changes_between_members_as_percent_of_their_mean_size": 49.5}, "RPBE against r2SCAN": {"on_each_member's_sign": {"agree": 20, "disagree": 0, "too_close_to_tell": 8}, "on_each_pair's_order": {"agree": 189, "disagree": 0, "too_close_to_tell": 189}, "mean_difference": 0.00336, "mean_absolute_difference_as_percent_of_the_mean_size": 28.6, "mean_absolute_difference_in_changes_between_members_as_percent_of_their_mean_size": 32.4}}}, {"quantity": "the segregation energy on the next site, 2.4 Å from the fault's middle, in eV", "methods_and_checks": [{"for": ["a vacancy of Ag"], "about": "Each energy is against a site far from the fault, and is negative where the fault binds the guest. r²SCAN relaxed a member in VASP 6.6.1, with plane waves and PAW, and any other functional is a single point on that structure, scaled to its own volume but for HSE06 and TASK. These segregation energies haven't been checked against measurements. Any checks and tests that are quoted were made in another program, our DFT code, on like cells. On six nonmagnetic solutes in metals, the two programs' segregation energies differed on average by 0.005 eV (6%) in r²SCAN, and 0.006 (9%) in PBEsol and RPBE."}, {"for": ["Be on a site of Ag", "Mg on a site of Ag", "Al on a site of Ag", "Si on a site of Ag", "P on a site of Ag", "S on a site of Ag", "Ca on a site of Ag", "Sc on a site of Ag", "Cu on a site of Ag", "Zn on a site of Ag", "Ga on a site of Ag", "As on a site of Ag", "Se on a site of Ag", "Zr on a site of Ag", "Pd on a site of Ag", "Cd on a site of Ag", "In on a site of Ag", "Sn on a site of Ag", "Sb on a site of Ag", "Te on a site of Ag", "La on a site of Ag", "Hf on a site of Ag", "Ir on a site of Ag", "Pt on a site of Ag", "Au on a site of Ag", "Pb on a site of Ag", "Bi on a site of Ag"], "about": "Each energy is against a site far from the fault, and is negative where the fault binds the guest. r²SCAN relaxed a member in VASP 6.6.1, with plane waves and PAW, and any other functional is a single point on that structure, scaled to its own volume but for HSE06 and TASK. No segregation energy has been checked directly. The changes that they imply in an intrinsic fault's energy missed their check against four measured alloys of Cu and Ag, with 5 to 10% of solute: all fell, as measured, but the median error was 75% (8 mJ/m²), and the three of Cu fell too far. Any checks and tests that are quoted were made in another program, our DFT code, on like cells. On six nonmagnetic solutes in metals, the two programs' segregation energies differed on average by 0.005 eV (6%) in r²SCAN, and 0.006 (9%) in PBEsol and RPBE."}], "members": [{"member": "a vacancy of Ag", "r2SCAN": -0.001, "PBEsol": -0.001, "RPBE": 0.0}, {"member": "Be on a site of Ag", "r2SCAN": 0.006, "PBEsol": 0.002, "RPBE": 0.004}, {"member": "Mg on a site of Ag", "r2SCAN": -0.002, "PBEsol": -0.007, "RPBE": -0.002}, {"member": "Al on a site of Ag", "r2SCAN": 0.001, "PBEsol": -0.008, "RPBE": 0.001}, {"member": "Si on a site of Ag", "r2SCAN": -0.005, "PBEsol": -0.016, "RPBE": 0.0}, {"member": "P on a site of Ag", "r2SCAN": -0.015, "PBEsol": -0.029, "RPBE": -0.007}, {"member": "S on a site of Ag", "r2SCAN": -0.024, "PBEsol": -0.04, "RPBE": -0.014}, {"member": "Ca on a site of Ag", "r2SCAN": -0.013, "PBEsol": -0.016, "RPBE": -0.009}, {"member": "Sc on a site of Ag", "r2SCAN": -0.004, "PBEsol": -0.004, "RPBE": -0.001}, {"member": "Cu on a site of Ag", "r2SCAN": 0.003, "PBEsol": 0.004, "RPBE": 0.002}, {"member": "Zn on a site of Ag", "r2SCAN": 0.0, "PBEsol": -0.004, "RPBE": 0.0}, {"member": "Ga on a site of Ag", "r2SCAN": 0.0, "PBEsol": -0.008, "RPBE": 0.0}, {"member": "As on a site of Ag", "r2SCAN": -0.014, "PBEsol": -0.026, "RPBE": -0.006}, {"member": "Se on a site of Ag", "r2SCAN": -0.025, "PBEsol": -0.042, "RPBE": -0.015}, {"member": "Zr on a site of Ag", "r2SCAN": -0.003, "PBEsol": -0.001, "RPBE": -0.001}, {"member": "Pd on a site of Ag", "r2SCAN": 0.008, "PBEsol": 0.01, "RPBE": 0.006}, {"member": "Cd on a site of Ag", "r2SCAN": -0.003, "PBEsol": -0.007, "RPBE": -0.003}, {"member": "In on a site of Ag", "r2SCAN": -0.004, "PBEsol": -0.013, "RPBE": -0.003}, {"member": "Sn on a site of Ag", "r2SCAN": -0.009, "PBEsol": -0.02, "RPBE": -0.004}, {"member": "Sb on a site of Ag", "r2SCAN": -0.018, "PBEsol": -0.033, "RPBE": -0.01}, {"member": "Te on a site of Ag", "r2SCAN": -0.028, "PBEsol": -0.046, "RPBE": -0.017}, {"member": "La on a site of Ag", "r2SCAN": -0.024, "PBEsol": -0.03, "RPBE": -0.015}, {"member": "Hf on a site of Ag", "r2SCAN": -0.003, "PBEsol": -0.003, "RPBE": -0.003}, {"member": "Ir on a site of Ag", "r2SCAN": 0.019, "PBEsol": 0.024, "RPBE": 0.017}, {"member": "Pt on a site of Ag", "r2SCAN": 0.01, "PBEsol": 0.012, "RPBE": 0.008}, {"member": "Au on a site of Ag", "r2SCAN": 0.001, "PBEsol": 0.001, "RPBE": 0.001}, {"member": "Pb on a site of Ag", "r2SCAN": -0.008, "PBEsol": -0.02, "RPBE": -0.004}, {"member": "Bi on a site of Ag", "r2SCAN": -0.016, "PBEsol": -0.031, "RPBE": -0.009}], "agreement": {"margin": 0.01, "all methods": {"on_each_member's_sign": {"agree": 5, "disagree": 0, "too_close_to_tell": 23}, "on_each_pair's_order": {"agree": 119, "disagree": 0, "too_close_to_tell": 259}}, "PBEsol against r2SCAN": {"on_each_member's_sign": {"agree": 10, "disagree": 0, "too_close_to_tell": 18}, "on_each_pair's_order": {"agree": 194, "disagree": 0, "too_close_to_tell": 184}, "mean_difference": -0.00646, "mean_absolute_difference_as_percent_of_the_mean_size": null, "mean_absolute_difference_in_changes_between_members_as_percent_of_their_mean_size": 61.6}, "RPBE against r2SCAN": {"on_each_member's_sign": {"agree": 5, "disagree": 0, "too_close_to_tell": 23}, "on_each_pair's_order": {"agree": 121, "disagree": 0, "too_close_to_tell": 257}, "mean_difference": 0.00311, "mean_absolute_difference_as_percent_of_the_mean_size": null, "mean_absolute_difference_in_changes_between_members_as_percent_of_their_mean_size": 37.4}}}]}